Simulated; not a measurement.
{"material": "amorphous Mg₀.₇Al₀.₃O₁.₁₅ on Ge", "family": "amorphous insulators on silicon, germanium and other cubic channels", "design": {"channel": "Ge", "host": "Mg", "guest": "Al", "share": 0.3, "nitrogen": 0}, "what": "one periodic stack of amorphous Mg₀.₇Al₀.₃O₁.₁₅ and Ge(001), with two interfaces", "formula": "Al22Mg51Ge88O100", "method": "A stack is periodic, with two abrupt interfaces on Ge(001), and has no native oxide, interlayer, hydrogen or fixed charge. The insulator has just enough extra anions to take the electrons of the faces' cut bonds. The insulator was melted and quenched between the faces by the learned potential PET-MAD, with every mass set to 25 u, under restraints that keep the channel whole, its back bonds free of anions, the anions apart and the film unpolarised. Then r²SCAN relaxed it for up to about eight steps at one k-point, with the channel's inner planes held, and lined up the two sides by the potentials at their atoms. The insulator's edges are medians over 6 cells of the glass alone, which PET-MAD quenched and r²SCAN relaxed. They are from PBE0 with 1/ε∞ of exact exchange, in one snapshot of PET-MAD's zero-point and 300 K vibrations. The channel's edges are HSE06's at r²SCAN's lattice, with the valence edge raised as spin–orbit coupling raises r²SCAN's. The code is our DFT code, but for the channel's lattice and spin–orbit shift and the glass's ε∞, which are VASP's.", "check_against_measurements": {"summary": "This method failed its check, against internal photoemission from one group on 12 channels and photoemission from seven groups on silicon. Between channels, a change in the insulator's conduction edge over the channel's valence edge was 0.68 eV off (root mean square), where 0.5 was allowed and predicting no change gives 0.70. A change of insulator was 0.69 eV off for electrons, against 0.64, and 0.87 for holes, against 0.92. Without silica, both were about twice as far off as predicting no change. Against internal photoemission, the conduction edges of insulators other than silica lay 0.5 eV too low on silicon, on average, and 0.5 eV too high on germanium. Barriers for holes were 0.7 eV too high on average, and Al₂O₃'s and HfO₂'s on silicon 0.9 to 2.3 eV too high. Nine of the alloy channels weren't compared, SiGe among them. The channel's gap, which the barrier for electrons subtracts, is unchecked, as are the density, the permittivity and the bonds.", "properties": {}}, "caveats": ["The potential feels no long-range field, and it sets where the ions near the interface end up, and so the interface's dipole. Melting eight pairs again in r²SCAN moved their mean barriers by up to 0.7 eV, and the standard errors leave that out.", "A stack has a gap if r²SCAN gives it over 0.3 eV at its one k-point. The others are averaged in, and the mean is unsound if they are the majority.", "By our own rule, a cell is partly crystallised if its cations' strongest Bragg peak is over half a perfect crystal's. Glassy ones have 0.15 to 0.4 of it, and some lie between.", "The hybrid's gaps of these glasses can miss those of real films by about 2 eV either way. Silica's is 9.9 eV against a measured 8.9 (Afanas'ev and Stesmans, 2000)."], "this_stack": {"electron_barrier_ev": 2.071, "hole_barrier_ev": 3.46, "r2scan_gap_at_one_k_point_ev": 0.688}, "mean_of_all_stacks": {"electron_barrier_ev": 2.247, "hole_barrier_ev": 3.283, "percent_with_a_gap": 90.0}, "partly_crystallised": false, "strongest_bragg_peak_of_the_cations": 0.166, "mean_atom_of_the_channel_faces": {"bonds_to_insulator_anions": 2.125, "bonds_to_insulator_cations": 0.25, "bonds_along_the_face": 0.0, "share_with_under_four_bonds": 0.0}, "largest_force_left_ev_angstrom": 0.075, "quench_ps": 14.1, "structure_from_learned_potential": {"lattice_angstrom": [[11.361, 0.0, 0.0], [0.0, 11.361, 0.0], [0.0, 0.0, 32.364]], "sites_fractional": [["Ge", 0.9545, 0.01, 0.4565], ["Ge", 0.2898, 0.2648, 0.4402], ["Ge", 0.9807, 0.486, 0.4433], ["Ge", 0.2449, 0.7907, 0.4428], ["Ge", 0.4821, 0.9749, 0.4405], ["Ge", 0.7699, 0.2785, 0.4363], ["Ge", 0.4843, 0.485, 0.4284], ["Ge", 0.7763, 0.7662, 0.4426], ["Ge", 0.1273, 0.3726, 0.4012], ["Ge", 0.3825, 0.1186, 0.3942], ["Ge", 0.1022, 0.8956, 0.3979], ["Ge", 0.3601, 0.6394, 0.3986], ["Ge", 0.6283, 0.3734, 0.389], ["Ge", 0.8772, 0.1257, 0.3971], ["Ge", 0.6279, 0.8689, 0.3981], ["Ge", 0.8827, 0.6274, 0.3963], ["Ge", 0.0051, 0.2495, 0.3535], ["Ge", 0.2445, 0.9979, 0.3523], ["Ge", 0.0062, 0.7532, 0.3518], ["Ge", 0.2476, 0.5016, 0.3539], ["Ge", 0.5008, 0.2463, 0.3495], ["Ge", 0.7492, 0.0002, 0.3533], ["Ge", 0.4987, 0.7479, 0.353], ["Ge", 0.7534, 0.5066, 0.3508], ["Ge", 0.125, 0.125, 0.3072], ["Ge", 0.375, 0.375, 0.3072], ["Ge", 0.125, 0.625, 0.3072], ["Ge", 0.375, 0.875, 0.3072], ["Ge", 0.625, 0.125, 0.3072], ["Ge", 0.875, 0.375, 0.3072], ["Ge", 0.625, 0.625, 0.3072], ["Ge", 0.875, 0.875, 0.3072], ["Ge", 0.0, 0.0, 0.2633], ["Ge", 0.25, 0.25, 0.2633], ["Ge", 0.0, 0.5, 0.2633], ["Ge", 0.25, 0.75, 0.2633], ["Ge", 0.5, 0.0, 0.2633], ["Ge", 0.75, 0.25, 0.2633], ["Ge", 0.5, 0.5, 0.2633], ["Ge", 0.75, 0.75, 0.2633], ["Ge", 0.125, 0.375, 0.2194], ["Ge", 0.375, 0.125, 0.2194], ["Ge", 0.125, 0.875, 0.2194], ["Ge", 0.375, 0.625, 0.2194], ["Ge", 0.625, 0.375, 0.2194], ["Ge", 0.875, 0.125, 0.2194], ["Ge", 0.625, 0.875, 0.2194], ["Ge", 0.875, 0.625, 0.2194], ["Ge", 0.0, 0.25, 0.1755], ["Ge", 0.25, 0.0, 0.1755], ["Ge", 0.0, 0.75, 0.1755], ["Ge", 0.25, 0.5, 0.1755], ["Ge", 0.5, 0.25, 0.1755], ["Ge", 0.75, 0.0, 0.1755], ["Ge", 0.5, 0.75, 0.1755], ["Ge", 0.75, 0.5, 0.1755], ["Ge", 0.125, 0.125, 0.1316], ["Ge", 0.375, 0.375, 0.1316], ["Ge", 0.125, 0.625, 0.1316], ["Ge", 0.375, 0.875, 0.1316], ["Ge", 0.625, 0.125, 0.1316], ["Ge", 0.875, 0.375, 0.1316], ["Ge", 0.625, 0.625, 0.1316], ["Ge", 0.875, 0.875, 0.1316], ["Ge", 0.9994, 0.0039, 0.0864], ["Ge", 0.2523, 0.246, 0.0871], ["Ge", 0.01, 0.4936, 0.0884], ["Ge", 0.2488, 0.7491, 0.0881], ["Ge", 0.5029, 1.0, 0.0875], ["Ge", 0.7535, 0.2466, 0.0858], ["Ge", 0.5057, 0.4995, 0.0879], ["Ge", 0.7501, 0.7498, 0.0872], ["Ge", 0.1324, 0.3693, 0.0429], ["Ge", 0.3777, 0.1257, 0.0417], ["Ge", 0.1276, 0.8777, 0.0445], ["Ge", 0.3814, 0.6277, 0.0465], ["Ge", 0.6365, 0.3808, 0.0426], ["Ge", 0.8811, 0.129, 0.0387], ["Ge", 0.6449, 0.8955, 0.0441], ["Ge", 0.8906, 0.6239, 0.0474], ["Ge", 0.9974, 0.2696, 0.9937], ["Ge", 0.2643, 0.9832, 0.9991], ["Ge", 0.9849, 0.7702, 0.0019], ["Ge", 0.2748, 0.4876, 0.0046], ["Ge", 0.4963, 0.2705, 0.9998], ["Ge", 0.798, 0.9906, 0.9862], ["Ge", 0.4924, 0.7784, 0.0093], ["Ge", 0.7899, 0.489, 0.002], ["O", 0.2362, 0.7396, 0.5751], ["Mg", 0.7038, 0.0697, 0.5011], ["O", 0.4902, 0.6359, 0.6112], ["O", 0.1446, 0.795, 0.7123], ["Al", 0.2412, 0.1203, 0.741], ["O", 0.3663, 0.8832, 0.4584], ["O", 0.8325, 0.7258, 0.8046], ["Mg", 0.6281, 0.3663, 0.5107], ["Mg", 0.9079, 0.4572, 0.6981], ["Mg", 0.1848, 0.6927, 0.8185], ["O", 0.6557, 0.7455, 0.6832], ["Mg", 0.127, 0.8964, 0.526], ["O", 0.1925, 0.015, 0.9523], ["O", 0.2902, 0.1741, 0.8702], ["O", 0.3391, 0.4609, 0.5653], ["Al", 0.5609, 0.7436, 0.579], ["Al", 0.8686, 0.3346, 0.8177], ["Al", 0.0265, 0.9615, 0.8414], ["Mg", 0.4961, 0.7698, 0.6567], ["O", 0.53, 0.4898, 0.6799], ["Mg", 0.7709, 0.0814, 0.8249], ["Al", 0.7636, 0.2514, 0.7333], ["Al", 0.471, 0.4034, 0.9304], ["O", 0.0937, 0.0109, 0.4801], ["O", 0.963, 0.7665, 0.6398], ["Al", 0.4413, 0.5703, 0.7147], ["Mg", 0.6645, 0.5246, 0.7925], ["Mg", 0.3636, 0.6319, 0.5621], ["Al", 0.2897, 0.8017, 0.7297], ["O", 0.0393, 0.7693, 0.9494], ["O", 0.9218, 0.0101, 0.8025], ["O", 0.6021, 0.6604, 0.8316], ["O", 0.8642, 0.4409, 0.5754], ["O", 0.0591, 0.0793, 0.8772], ["O", 0.5752, 0.9474, 0.7547], ["O", 0.8382, 0.9899, 0.6312], ["O", 0.7459, 0.3991, 0.7172], ["O", 0.9029, 0.0298, 0.9464], ["O", 0.3552, 0.1797, 0.7027], ["Al", 0.9119, 0.605, 0.7822], ["O", 0.8452, 0.8385, 0.9909], ["Mg", 0.9068, 0.7281, 0.9072], ["Mg", 0.8283, 0.8823, 0.7779], ["O", 0.1708, 0.3887, 0.8362], ["O", 0.1864, 0.241, 0.6302], ["O", 0.9326, 0.3453, 0.6473], ["Mg", 0.1222, 0.3931, 0.7746], ["O", 0.6756, 0.994, 0.9503], ["Al", 0.9473, 0.1515, 0.5416], ["O", 0.3104, 0.4921, 0.7289], ["O", 0.7792, 0.564, 0.9548], ["O", 0.5541, 0.5955, 0.7516], ["Mg", 0.5466, 0.9699, 0.8103], ["O", 0.3877, 0.3847, 0.4578], ["Al", 0.6448, 0.8809, 0.7119], ["O", 0.5754, 0.5089, 0.4719], ["O", 0.3907, 0.8925, 0.9861], ["O", 0.1129, 0.1052, 0.7094], ["O", 0.8041, 0.5648, 0.6491], ["Mg", 0.0042, 0.1251, 0.7631], ["Al", 0.2559, 0.9318, 0.7978], ["Mg", 0.3755, 0.3278, 0.7407], ["O", 0.794, 0.9182, 0.7211], ["O", 0.8938, 0.6141, 0.7286], ["O", 0.5034, 0.7011, 0.5307], ["O", 0.3766, 0.5552, 0.8236], ["Mg", 0.0072, 0.7059, 0.6948], ["O", 0.5456, 0.2664, 0.9461], ["O", 0.5449, 0.7528, 0.9589], ["O", 0.6868, 0.2353, 0.4797], ["O", 0.7152, 0.7265, 0.5844], ["O", 0.5486, 0.1403, 0.834], ["O", 0.7716, 0.1152, 0.8823], ["O", 0.9698, 0.5742, 0.8993], ["O", 0.5348, 0.0323, 0.488], ["Mg", 0.1605, 0.1322, 0.5154], ["Mg", 0.6887, 0.5749, 0.6982], ["O", 0.8339, 0.4801, 0.8013], ["O", 0.7471, 0.9647, 0.5473], ["Al", 0.3333, 0.2081, 0.6487], ["O", 0.051, 0.2639, 0.5328], ["O", 0.1545, 0.9286, 0.6274], ["O", 0.5078, 0.2633, 0.5433], ["O", 0.1837, 0.7564, 0.4907], ["Mg", 0.514, 0.5127, 0.8588], ["Mg", 0.9599, 0.5198, 0.6208], ["O", 0.9466, 0.8784, 0.8798], ["Mg", 0.5068, 0.0097, 0.6258], ["O", 0.3955, 0.3928, 0.9809], ["O", 0.6785, 0.3441, 0.6165], ["Mg", 0.4577, 0.6763, 0.7956], ["Al", 0.8317, 0.3207, 0.6069], ["O", 0.1656, 0.0646, 0.7907], ["Mg", 0.6135, 0.3352, 0.6761], ["O", 0.6433, 0.5024, 0.5446], ["Mg", 0.7922, 0.7449, 0.6409], ["O", 0.0861, 0.5797, 0.6641], ["Mg", 0.8693, 0.4499, 0.9181], ["O", 0.7414, 0.763, 0.8951], ["O", 0.3526, 0.0746, 0.6215], ["Al", 0.5882, 0.2641, 0.8038], ["Mg", 0.1171, 0.7005, 0.6167], ["Mg", 0.2005, 0.412, 0.5991], ["O", 0.3772, 0.4109, 0.8897], ["O", 0.0845, 0.5337, 0.5779], ["O", 0.8655, 0.8783, 0.4683], ["Mg", 0.1804, 0.0841, 0.6003], ["O", 0.5687, 0.511, 0.9163], ["O", 0.1905, 0.6014, 0.8709], ["Mg", 0.1809, 0.215, 0.8253], ["Mg", 0.5209, 0.0935, 0.7196], ["Mg", 0.821, 0.8103, 0.5361], ["O", 0.2673, 0.0166, 0.5462], ["O", 0.6712, 0.173, 0.6979], ["O", 0.7312, 0.7076, 0.492], ["Mg", 0.1225, 0.6287, 0.9238], ["Mg", 0.3743, 0.3587, 0.5207], ["O", 0.5981, 0.4002, 0.8257], ["O", 0.3901, 0.716, 0.7008], ["O", 0.0582, 0.5795, 0.7974], ["Mg", 0.3047, 0.8942, 0.5915], ["O", 0.2027, 0.5529, 0.9654], ["Al", 0.1899, 0.4867, 0.6899], ["Mg", 0.0487, 0.248, 0.6798], ["Al", 0.7175, 0.7594, 0.841], ["O", 0.8955, 0.1813, 0.7184], ["Mg", 0.9862, 0.9096, 0.6039], ["O", 0.294, 0.9613, 0.7381], ["Mg", 0.4123, 0.0993, 0.5239], ["O", 0.2815, 0.4534, 0.6493], ["O", 0.0272, 0.537, 0.4918], ["O", 0.4833, 0.0361, 0.9041], ["O", 0.88, 0.1013, 0.4952], ["O", 0.4628, 0.2908, 0.6338], ["O", 0.8676, 0.3842, 0.461], ["O", 0.3117, 0.7723, 0.7829], ["Mg", 0.4358, 0.4746, 0.6264], ["Mg", 0.094, 0.66, 0.531], ["Mg", 0.9921, 0.4259, 0.5361], ["O", 0.5242, 0.2547, 0.7554], ["Mg", 0.1808, 0.1514, 0.9144], ["O", 0.0385, 0.0466, 0.565], ["Mg", 0.0439, 0.9448, 0.9272], ["O", 0.1388, 0.8615, 0.8265], ["Mg", 0.6224, 0.1349, 0.9125], ["Al", 0.5644, 0.2533, 0.5944], ["O", 0.835, 0.188, 0.5776], ["Mg", 0.8091, 0.0577, 0.686], ["Al", 0.758, 0.051, 0.5909], ["O", 0.9968, 0.2762, 0.7951], ["Mg", 0.1462, 0.9496, 0.6862], ["O", 0.0811, 0.396, 0.7143], ["Mg", 0.5173, 0.9171, 0.9419], ["Mg", 0.0461, 0.4986, 0.8531], ["O", 0.9933, 0.7984, 0.5514], ["Mg", 0.6501, 0.6508, 0.9306], ["O", 0.7032, 0.9136, 0.829], ["O", 0.6173, 0.1101, 0.5999], ["Mg", 0.9262, 0.1781, 0.9013], ["O", 0.2962, 0.2152, 0.4943], ["O", 0.2444, 0.2599, 0.7685], ["O", 0.4777, 0.8594, 0.6012], ["O", 0.5466, 0.9522, 0.6779], ["Al", 0.6148, 0.6137, 0.5092], ["Mg", 0.7224, 0.5364, 0.5945], ["O", 0.883, 0.3747, 0.9769], ["Al", 0.4114, 0.0898, 0.861], ["O", 0.7515, 0.2355, 0.7917], ["Mg", 0.7907, 0.947, 0.8999], ["Al", 0.2812, 0.4805, 0.8562], ["O", 0.8945, 0.3394, 0.8717], ["O", 0.3824, 0.9725, 0.8262], ["O", 0.0509, 0.24, 0.9438]]}, "structure_after_r2scan": {"lattice_angstrom": [[11.361, 0.0, 0.0], [0.0, 11.361, 0.0], [0.0, 0.0, 32.364]], "sites_fractional": [["Ge", 0.9411, 0.0184, 0.4533], ["Ge", 0.2857, 0.2706, 0.4373], ["Ge", 0.9776, 0.4915, 0.4417], ["Ge", 0.2349, 0.7988, 0.4436], ["Ge", 0.475, 0.9791, 0.4383], ["Ge", 0.7618, 0.2865, 0.4344], ["Ge", 0.4785, 0.4917, 0.4264], ["Ge", 0.7689, 0.7701, 0.4403], ["Ge", 0.1226, 0.3766, 0.4], ["Ge", 0.379, 0.1233, 0.3927], ["Ge", 0.097, 0.902, 0.3964], ["Ge", 0.3521, 0.6445, 0.3989], ["Ge", 0.6225, 0.3812, 0.3875], ["Ge", 0.8672, 0.1327, 0.3953], ["Ge", 0.6205, 0.8707, 0.397], ["Ge", 0.8804, 0.6327, 0.3955], ["Ge", 0.0036, 0.2499, 0.3525], ["Ge", 0.2442, 0.9972, 0.3512], ["Ge", 0.0076, 0.7551, 0.3508], ["Ge", 0.2476, 0.5021, 0.353], ["Ge", 0.5011, 0.2475, 0.3484], ["Ge", 0.7462, 0.9991, 0.3522], ["Ge", 0.4949, 0.7463, 0.3521], ["Ge", 0.7546, 0.5088, 0.3498], ["Ge", 0.125, 0.125, 0.3072], ["Ge", 0.375, 0.375, 0.3072], ["Ge", 0.125, 0.625, 0.3072], ["Ge", 0.375, 0.875, 0.3072], ["Ge", 0.625, 0.125, 0.3072], ["Ge", 0.875, 0.375, 0.3072], ["Ge", 0.625, 0.625, 0.3072], ["Ge", 0.875, 0.875, 0.3072], ["Ge", 0.0, 0.0, 0.2633], ["Ge", 0.25, 0.25, 0.2633], ["Ge", 0.0, 0.5, 0.2633], ["Ge", 0.25, 0.75, 0.2633], ["Ge", 0.5, 0.0, 0.2633], ["Ge", 0.75, 0.25, 0.2633], ["Ge", 0.5, 0.5, 0.2633], ["Ge", 0.75, 0.75, 0.2633], ["Ge", 0.125, 0.375, 0.2194], ["Ge", 0.375, 0.125, 0.2194], ["Ge", 0.125, 0.875, 0.2194], ["Ge", 0.375, 0.625, 0.2194], ["Ge", 0.625, 0.375, 0.2194], ["Ge", 0.875, 0.125, 0.2194], ["Ge", 0.625, 0.875, 0.2194], ["Ge", 0.875, 0.625, 0.2194], ["Ge", 0.0, 0.25, 0.1755], ["Ge", 0.25, 0.0, 0.1755], ["Ge", 0.0, 0.75, 0.1755], ["Ge", 0.25, 0.5, 0.1755], ["Ge", 0.5, 0.25, 0.1755], ["Ge", 0.75, 0.0, 0.1755], ["Ge", 0.5, 0.75, 0.1755], ["Ge", 0.75, 0.5, 0.1755], ["Ge", 0.125, 0.125, 0.1316], ["Ge", 0.375, 0.375, 0.1316], ["Ge", 0.125, 0.625, 0.1316], ["Ge", 0.375, 0.875, 0.1316], ["Ge", 0.625, 0.125, 0.1316], ["Ge", 0.875, 0.375, 0.1316], ["Ge", 0.625, 0.625, 0.1316], ["Ge", 0.875, 0.875, 0.1316], ["Ge", 0.9979, 0.0043, 0.0864], ["Ge", 0.2504, 0.2469, 0.087], ["Ge", 0.0081, 0.4941, 0.0884], ["Ge", 0.2472, 0.7495, 0.0884], ["Ge", 0.5017, 0.0004, 0.0869], ["Ge", 0.7529, 0.2461, 0.086], ["Ge", 0.5039, 0.4999, 0.0881], ["Ge", 0.7488, 0.7503, 0.0872], ["Ge", 0.1273, 0.3679, 0.0421], ["Ge", 0.3713, 0.1226, 0.0408], ["Ge", 0.1215, 0.8741, 0.0442], ["Ge", 0.3759, 0.6251, 0.0465], ["Ge", 0.6314, 0.3774, 0.0428], ["Ge", 0.8751, 0.124, 0.0379], ["Ge", 0.6382, 0.8896, 0.0431], ["Ge", 0.8852, 0.6211, 0.0468], ["Ge", 0.9903, 0.2653, 0.9932], ["Ge", 0.2571, 0.9789, 0.9986], ["Ge", 0.9781, 0.7664, 0.001], ["Ge", 0.2684, 0.4874, 0.0045], ["Ge", 0.4886, 0.2693, 0.0004], ["Ge", 0.786, 0.9823, 0.9867], ["Ge", 0.4848, 0.7739, 0.0088], ["Ge", 0.7828, 0.4845, 0.0022], ["O", 0.2238, 0.7328, 0.5786], ["Mg", 0.6935, 0.0758, 0.4997], ["O", 0.4785, 0.6333, 0.6092], ["O", 0.1387, 0.7857, 0.7012], ["Al", 0.224, 0.117, 0.7396], ["O", 0.3566, 0.8927, 0.4571], ["O", 0.8159, 0.7167, 0.8035], ["Mg", 0.6199, 0.37, 0.5094], ["Mg", 0.8932, 0.452, 0.6944], ["Mg", 0.1669, 0.6844, 0.817], ["O", 0.6421, 0.74, 0.6818], ["Mg", 0.1006, 0.9029, 0.5235], ["O", 0.1842, 0.0093, 0.9517], ["O", 0.2779, 0.1649, 0.8684], ["O", 0.3312, 0.4573, 0.5643], ["Al", 0.5483, 0.741, 0.5768], ["Al", 0.8508, 0.3261, 0.8168], ["Al", 0.0101, 0.9535, 0.8408], ["Mg", 0.4848, 0.7663, 0.6542], ["O", 0.5179, 0.4853, 0.6772], ["Mg", 0.7515, 0.0731, 0.8243], ["Al", 0.7483, 0.246, 0.7314], ["Al", 0.4573, 0.3959, 0.93], ["O", 0.0808, 0.0165, 0.4767], ["O", 0.9488, 0.7676, 0.6402], ["Al", 0.4283, 0.5642, 0.7121], ["Mg", 0.646, 0.5155, 0.7911], ["Mg", 0.3516, 0.6288, 0.562], ["Al", 0.2765, 0.7934, 0.7262], ["O", 0.0313, 0.7618, 0.9485], ["O", 0.905, 0.0025, 0.8021], ["O", 0.5851, 0.6517, 0.8306], ["O", 0.8519, 0.4415, 0.5728], ["O", 0.0464, 0.0709, 0.8765], ["O", 0.5566, 0.9398, 0.7526], ["O", 0.8219, 0.9875, 0.629], ["O", 0.7315, 0.3933, 0.7146], ["O", 0.8909, 0.0236, 0.9466], ["O", 0.3375, 0.1741, 0.701], ["Al", 0.8934, 0.5951, 0.7812], ["O", 0.838, 0.8299, 0.9884], ["Mg", 0.8944, 0.7201, 0.9071], ["Mg", 0.81, 0.8749, 0.7773], ["O", 0.1544, 0.3804, 0.8359], ["O", 0.1721, 0.235, 0.6276], ["O", 0.9199, 0.3411, 0.645], ["Mg", 0.1039, 0.3859, 0.7734], ["O", 0.6639, 0.9866, 0.9501], ["Al", 0.9354, 0.1503, 0.5398], ["O", 0.2971, 0.4879, 0.7266], ["O", 0.7659, 0.5563, 0.9548], ["O", 0.5377, 0.5877, 0.7501], ["Mg", 0.5301, 0.9583, 0.8085], ["O", 0.3829, 0.3894, 0.4554], ["Al", 0.6293, 0.8749, 0.7104], ["O", 0.5727, 0.5124, 0.4689], ["O", 0.3833, 0.8877, 0.9856], ["O", 0.0971, 0.1018, 0.7074], ["O", 0.7948, 0.5637, 0.647], ["Mg", 0.9866, 0.1186, 0.7618], ["Al", 0.2382, 0.9241, 0.795], ["Mg", 0.3593, 0.3225, 0.7395], ["O", 0.7779, 0.9126, 0.7202], ["O", 0.8758, 0.6062, 0.7277], ["O", 0.4904, 0.7002, 0.5284], ["O", 0.3605, 0.5451, 0.8229], ["Mg", 0.9866, 0.6987, 0.6943], ["O", 0.5323, 0.2584, 0.9463], ["O", 0.5345, 0.7451, 0.9582], ["O", 0.6796, 0.2415, 0.4777], ["O", 0.7027, 0.7275, 0.5826], ["O", 0.5348, 0.1285, 0.8315], ["O", 0.758, 0.1058, 0.8816], ["O", 0.9572, 0.5649, 0.8999], ["O", 0.5272, 0.0375, 0.4856], ["Mg", 0.1509, 0.1367, 0.5119], ["Mg", 0.6767, 0.5696, 0.6964], ["O", 0.8154, 0.4711, 0.8002], ["O", 0.7373, 0.9672, 0.5445], ["Al", 0.3182, 0.203, 0.6469], ["O", 0.0395, 0.2611, 0.5302], ["O", 0.141, 0.9217, 0.6247], ["O", 0.4985, 0.2632, 0.5407], ["O", 0.1764, 0.7637, 0.4921], ["Mg", 0.498, 0.5029, 0.8579], ["Mg", 0.9553, 0.5272, 0.6171], ["O", 0.9338, 0.8706, 0.8798], ["Mg", 0.4929, 0.007, 0.6239], ["O", 0.3894, 0.3912, 0.9818], ["O", 0.6656, 0.3421, 0.6139], ["Mg", 0.4396, 0.6653, 0.7939], ["Al", 0.8201, 0.3215, 0.6044], ["O", 0.1506, 0.0589, 0.7884], ["Mg", 0.6, 0.3302, 0.6736], ["O", 0.6315, 0.5066, 0.5427], ["Mg", 0.7786, 0.743, 0.6396], ["O", 0.074, 0.5774, 0.6631], ["Mg", 0.855, 0.4413, 0.9179], ["O", 0.7285, 0.753, 0.894], ["O", 0.3364, 0.0674, 0.6207], ["Al", 0.5718, 0.2546, 0.8021], ["Mg", 0.1254, 0.7335, 0.6304], ["Mg", 0.1886, 0.4064, 0.5967], ["O", 0.3601, 0.4043, 0.8902], ["O", 0.0757, 0.5185, 0.5735], ["O", 0.8582, 0.8831, 0.4642], ["Mg", 0.1662, 0.08, 0.5977], ["O", 0.5572, 0.5005, 0.9147], ["O", 0.1745, 0.5944, 0.8695], ["Mg", 0.1671, 0.2076, 0.824], ["Mg", 0.5057, 0.0879, 0.718], ["Mg", 0.8064, 0.811, 0.5346], ["O", 0.2541, 0.0204, 0.5434], ["O", 0.6549, 0.1683, 0.696], ["O", 0.7205, 0.7128, 0.4894], ["Mg", 0.1114, 0.6199, 0.9233], ["Mg", 0.3665, 0.36, 0.5186], ["O", 0.5804, 0.3903, 0.8242], ["O", 0.3785, 0.7098, 0.6976], ["O", 0.04, 0.5707, 0.7961], ["Mg", 0.2943, 0.8931, 0.587], ["O", 0.2052, 0.5495, 0.9628], ["Al", 0.1762, 0.4807, 0.688], ["Mg", 0.0334, 0.2442, 0.6777], ["Al", 0.7013, 0.7497, 0.8401], ["O", 0.8792, 0.1747, 0.717], ["Mg", 0.9685, 0.9052, 0.602], ["O", 0.2732, 0.9527, 0.7353], ["Mg", 0.4016, 0.0998, 0.521], ["O", 0.2678, 0.4441, 0.6477], ["O", 0.0237, 0.5398, 0.4902], ["O", 0.4726, 0.0244, 0.9016], ["O", 0.8677, 0.1053, 0.4929], ["O", 0.4488, 0.2841, 0.6315], ["O", 0.8633, 0.3893, 0.4579], ["O", 0.2918, 0.7623, 0.7795], ["Mg", 0.4218, 0.4702, 0.6244], ["Mg", 0.0881, 0.662, 0.5358], ["Mg", 0.9821, 0.4245, 0.5334], ["O", 0.5061, 0.246, 0.7541], ["Mg", 0.1694, 0.1452, 0.9131], ["O", 0.0235, 0.0416, 0.5627], ["Mg", 0.0327, 0.9394, 0.9269], ["O", 0.1203, 0.854, 0.8233], ["Mg", 0.6089, 0.126, 0.9121], ["Al", 0.5518, 0.2512, 0.5922], ["O", 0.8219, 0.1876, 0.5753], ["Mg", 0.7931, 0.052, 0.6844], ["Al", 0.7444, 0.0512, 0.5887], ["O", 0.9791, 0.2694, 0.794], ["Mg", 0.1414, 0.9516, 0.6837], ["O", 0.067, 0.3907, 0.7125], ["Mg", 0.5068, 0.9087, 0.9407], ["Mg", 0.0296, 0.4907, 0.8524], ["O", 0.9764, 0.7991, 0.5491], ["Mg", 0.6369, 0.6409, 0.9295], ["O", 0.6865, 0.9032, 0.8273], ["O", 0.6024, 0.1073, 0.5969], ["Mg", 0.9127, 0.1695, 0.9007], ["O", 0.2878, 0.2185, 0.4909], ["O", 0.2274, 0.2557, 0.767], ["O", 0.4655, 0.8576, 0.5981], ["O", 0.5344, 0.9465, 0.6754], ["Al", 0.6051, 0.6171, 0.507], ["Mg", 0.7113, 0.5356, 0.5928], ["O", 0.8749, 0.3703, 0.9771], ["Al", 0.3976, 0.0787, 0.8591], ["O", 0.7347, 0.2279, 0.79], ["Mg", 0.7788, 0.939, 0.9003], ["Al", 0.265, 0.4721, 0.8558], ["O", 0.8776, 0.3316, 0.871], ["O", 0.3652, 0.9623, 0.8239], ["O", 0.0398, 0.2347, 0.9429]]}, "definitions": "The barrier for holes is the channel's valence edge less the insulator's, and that for electrons is the insulator's conduction edge less the channel's. By our own rule, the glass's valence edge passes over one filled level for every 20 anions, which in oxides usually puts it 0.2 to 0.7 eV under the highest, and with nitrogen can put it further. Its conduction edge passes over up to as many empty levels that are spread over fewer than ten atoms.", "run_times": ["r²SCAN and HSE06 on the channel's crystal in our DFT code (8 atoms): 44 s on 16 vCPUs (Intel Xeon).", "melt, quench and vibrations of the glass with PET-MAD, 6 runs (129 atoms): 3,215 to 3,412 s each on 4 vCPUs (AMD EPYC).", "r²SCAN relaxation of the glass in our DFT code, 6 runs (129 atoms): 93 to 545 s each on 16 vCPUs (AMD EPYC, Intel Xeon).", "levels of the glass in our DFT code, once with HSE06 and twice with dielectric-dependent PBE0, 6 runs (129 atoms): 276 to 616 s each on 16 vCPUs (AMD EPYC, Intel Xeon).", "melt and quench of the insulator on the channel with PET-MAD, 10 runs (261 atoms): 634 to 2,648 s each on 16 vCPUs (AMD EPYC, Intel Xeon).", "r²SCAN relaxation of the stack in our DFT code, 10 runs (261 atoms): 239 to 465 s each on 16 vCPUs (AMD EPYC, Intel Xeon)."]}